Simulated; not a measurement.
{"formula": "Zr2AuZn2", "space_group": "C2/m", "property": "Bader charges", "method": {"name": "r²SCAN, with Bader's analysis of the density", "program": "our DFT code", "known_error": "In our tests on over 100 crystals, our DFT code's and VASP's mean charges of an element differed by 0.01 e in the median, and by about 0.3 e at most, in perchlorates, where our DFT code's match a calculation with all the electrons."}, "notes": ["Sites are numbered by element in the order of the structure's list, and are given only where an element's atoms differ by 0.05 e or more.", "A Bader charge is not an oxidation state: in a salt it's usually smaller, and in an alloy it also counts how the atoms share the space.", "Our own script averages the atoms' charges, and gives any maximum of the density on a bond between two like atoms of a non-metal or metalloid to those atoms.", "Electrons between the atoms, as in an electride, count as an atom's unless the density has a maximum there.", "The values leave out spin–orbit coupling."], "structure": {"cell": {"a": 10.119, "b": 4.408, "c": 8.896, "beta": 112.39}, "sites": [["Zr", "4i", 0.0225, 0, 0.3312], ["Zr", "4i", 0.1736, 0, 0.0835], ["Au", "4i", 0.2679, 0, 0.6743], ["Zn", "4i", 0.3684, 0, 0.4279], ["Zn", "4i", 0.4693, 0, 0.1229]], "relaxed_in": "r²SCAN", "starting_structure": "a calculated one from the Alexandria database"}, "values": {"mean_charges_e": {"Zr": 1.34, "Au": -1.51, "Zn": -0.59}, "charges_of_unlike_sites_e": {"Zr1": 1.41, "Zr2": 1.27, "Zn1": -0.17, "Zn2": -1.0}, "mean_basin_volumes_Å3": {"Zr": 16.4, "Au": 24.5, "Zn": 17.2}}, "ground_state": {"method": "r²SCAN", "program": "our DFT code", "energy_above_hull_meV_per_atom": 93, "magnetic_order": "none"}, "run_times": {"this_property": ["Our DFT code, r²SCAN single point with Bader charges (10 atoms, 480 k-points): 26 s on 16 vCPUs (Intel Xeon)."]}}